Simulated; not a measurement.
{"formula": "LaZrGa3", "space_group": "Cmcm", "property": "relaxed structure and formation energy", "method": {"name": "r²SCAN", "program": "dft", "known_error": "On alloys and other crystals with few anions or none in our tests, it missed measured formation enthalpies by 0.05 eV per atom and volumes by 1.5% on average. Its competing phases and elements may have used any of our builds. Put on one zero, their energies agreed within 0.13 meV per atom in nine of ten, but about one magnetic run in fifty ended in another state."}, "notes": ["A learned potential took the relaxation's first steps, and DFT finished it. No distortion of lower symmetry was looked for, except any that an order of spins or orbitals brings, so the crystal may be unstable against one.", "The hull is built from a list of measured and predicted phases of these elements, in the same method. Most of those were relaxed by a learned potential and then loosely by DFT, which in a few left the potential's cell as it was.", "In our tests the cohesive energies of 22 transition metals missed by 0.4 eV per atom on average, and a compound carries its elements' errors in proportion.", "The states at the Fermi level are averaged over about 0.1 eV.", "A label such as Ga1 counts that element's sites, in the structure's order.", "Our list of phases has no other structure of this formula, so none was compared."], "structure": {"cell": {"a": 4.217, "b": 25.294, "c": 4.108}, "sites": [["La", "4c", 0, 0.0771, 0.25], ["Zr", "4c", 0, 0.7943, 0.25], ["Ga", "4c", 0, 0.3738, 0.25], ["Ga", "4c", 0, 0.4747, 0.25], ["Ga", "4c", 0, 0.6846, 0.25]], "relaxed_in": "r²SCAN", "before_relaxation": {"source": "a calculated one from the Alexandria database", "space_group": "Cmcm", "cell": {"a": 4.183, "b": 25.518, "c": 4.142}, "sites": [["La", "4c", 0, 0.0775, 0.25], ["Zr", "4c", 0, 0.7941, 0.25], ["Ga", "4c", 0, 0.3739, 0.25], ["Ga", "4c", 0, 0.4746, 0.25], ["Ga", "4c", 0, 0.6848, 0.25]]}}, "values": {"formation_energy_eV_per_atom": -0.693, "energy_above_hull_meV_per_atom": 89, "cohesive_energy_eV_per_atom": 4.32, "band_gap_eV": 0.0, "states_at_fermi_level_per_eV_per_atom": 0.47, "unenhanced_sommerfeld_coefficient_mJ_per_K2_per_mol_of_atoms": 1.1, "density_g_per_cm3": 6.66, "volume_Å3_per_atom": 21.91, "magnetic_order": "none", "dimensions_of_bonding": 3, "is_polar": false, "nearest_neighbours_Å": {"Ga–Ga": 2.42, "Zr–Ga": 2.77, "La–Ga": 3.19}, "neighbours": {"La": "12 Ga at 3.19 to 3.44 Å and 2 Zr at 3.85 Å", "Zr": "7 Ga (1 at 2.77, 2 at 2.91 and 4 at 2.99 Å), 4 Zr at 3.70 Å and 2 La at 3.85 Å", "Ga1": "3 Ga (2 at 2.53 and 1 at 2.55 Å), 2 Zr at 2.91 Å and 4 La at 3.19 Å", "Ga2": "3 Ga (2 at 2.42 and 1 at 2.55 Å) and 6 La (4 at 3.22 and 2 at 3.34 Å)", "Ga3": "2 Ga at 2.53 Å, 5 Zr (1 at 2.77 and 4 at 2.99 Å) and 2 La at 3.44 Å"}, "lowest_mixture_of_other_formulas": [{"formula": "LaGa2", "space_group": "P6/mmm", "share_of_atoms": 0.6, "formation_energy_eV_per_atom": -0.819, "structure_is_from": "the Materials Project"}, {"formula": "ZrGa", "space_group": "I4_1/amd", "share_of_atoms": 0.4, "formation_energy_eV_per_atom": -0.724, "structure_is_from": "the Materials Project"}], "energy_above_that_mixture_meV_per_atom": 89}, "notes_on_the_results": {"notes": ["The formation energy is relative to double hcp La, ω-Zr (lower in r²SCAN than its usual form) and α-Ga.", "No lower state came from starting with parallel or opposed spins."]}, "run_times": {"relaxation_and_ground_state": ["The learned potential PET-MAD, first guess at the structure, which DFT may not use (10 atoms): 15 s on 4 vCPUs (AMD EPYC).", "r²SCAN single point, 10 runs (10 atoms): from 11 s (144 k-points, light settings) to 27 s (144 k-points, spin-polarised, light settings) on 4 vCPUs (AMD EPYC), summing to 3.1 min.", "r²SCAN single point, 4 runs (20 atoms, spin-polarised, light settings): from 10 s (72 k-points) to 26 s (98 k-points) on 16 vCPUs, summing to 75 s.", "r²SCAN relaxation (10 atoms, 243 k-points, 6 steps): 12 s on 16 vCPUs (AMD EPYC).", "r²SCAN single point with band energies (10 atoms, 196 k-points, bands at 179 k-points): 13 s on 16 vCPUs (AMD EPYC).", "Together these used 40 vCPU-minutes."]}}